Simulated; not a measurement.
{"formula": "PdIrO4", "space_group": "P2/m", "property": "altermagnetism and spin splitting", "method": {"name": "r²SCAN", "program": "dft", "known_error": "Its classing of a given order agreed with a second analysis for all 137 antiferromagnets in our tests, so it is as sure as the calculated order and structure."}, "notes": ["These values belong to the calculated collinear order, which may well not be the real one, and another order would have others.", "The values leave out spin–orbit coupling.", "The remaining notes are on the crystal's structure and ground state.", "Without a U, r²SCAN can turn an insulating oxide or halide with moments into a metal.", "The magnetic orders were compared without spin–orbit coupling, which is strong on Ir, and can change which is lowest.", "r²SCAN can give a metal moments that are too large, or that the real one lacks, and can choose the wrong order."], "caution": "The crystal's structure or ground state is in some doubt; see the notes after the results.", "structure": {"cell": {"a": 4.431, "b": 3.162, "c": 4.568, "beta": 90.34}, "sites": [["Pd", "1a", 0, 0, 0], ["Ir", "1h", 0.5, 0.5, 0.5], ["O", "2m", 0.2841, 0, 0.6617], ["O", "2n", 0.2284, 0.5, 0.1719]], "relaxed_in": "r²SCAN", "starting_structure": "a calculated one, made by putting other elements into a structure from the Materials Project or the Crystallography Open Database and relaxing it with the learned potential PET-OMat"}, "values": {"is_altermagnet": false, "largest_spin_moment_within_a_sphere_μB": 0.42}, "ground_state": {"method": "r²SCAN", "program": "dft", "energy_above_hull_meV_per_atom": 0, "magnetic_order": "antiferromagnetic"}, "notes_on_the_results": {"notes": ["In the calculated order, spins are parallel out to 3.16 Å, and opposed in all of the Ir–Ir pairs at 4.43 Å and in none at 4.57 Å. The real crystal's pattern can be another.", "It isn't an altermagnet, since a translation takes one spin's atoms to the other's, which makes the two spins' bands the same at every k-point. None of the orders that were searched is one.", "The remaining notes are on the crystal's structure and ground state.", "The crystal's relaxation began in space group Cmmm with 6 atoms in the primitive cell, and didn't keep that symmetry.", "Against the structure on which the magnetic orders were first compared, the lowest one's relaxation strains the crystal by up to 1.6% and shifts atoms by up to 0.18 Å.", "Spin–orbit coupling takes the ground state's density of states at the Fermi level from 0.18 to 0.28 per eV per atom."]}}